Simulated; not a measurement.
{"subject": "Diffusion of one Ru adatom on TiN(111), with a full layer of O in the places of the next N", "series": ["Adatoms on TiN(111), with a full layer of O in the places of the next N, in which the adatom changes"], "substrate": "The cell has Ti₄₈N₃₆O₂₄ and one adatom, in 10.35 × 10.35 Å at 120°, and is 24.7 Å high. The slab was cut from the bulk crystal, with 7 atomic layers, of which 4 are Ti. The lowest 3 are held at the bulk's places. A held layer of O covers its back. Its lattice constants are r²SCAN+rVV10's. The full, ordered layer is an idealised ending. The clean slab was relaxed in each semilocal method, also from one random shake, which found nothing lower by over 0.02 eV.", "method": {"r²SCAN+rVV10": "Plane-wave PAW in the DFT code, with a cutoff of 570 eV (the middle of a smooth one), 3 × 3 k-points centred on Γ, Gaussian smearing of 0.15 eV extrapolated to zero, and a dipole correction. Spin is collinear, with a free moment. Each site and saddle is converged to 0.03 eV/Å on DFT's own forces, and each saddle's DFT curvature along its path is negative or nearly zero, unless a doubt says otherwise. Forces had an SCF tolerance of 1e-6 eV an atom, which is looser than the default. Each energy had the default, and the program's search for lower electronic states.", "rev-vdW-DF2": "Converged in the same way in the same cell, with a cutoff of 510 eV. Its points began at r²SCAN+rVV10's, and it had no search of its own for other sites or paths.", "RPBE": "Converged in the same way in the same cell, with a cutoff of 510 eV. Its points began at r²SCAN+rVV10's, and it had no search of its own for other sites or paths.", "search": "The learned potential PET-MAD-S v1.6.0 and then PET-OMat-S v1.0.0, corrected to this case's 25 r²SCAN+rVV10 points, proposed the structures. From 6 unlike places it found 4 sites and traced 4 paths between sites. Exchange with the surface's atoms isn't covered. Every energy here is DFT's, but which sites a saddle joins, and the stability of each point in other directions, rest on that corrected potential.", "left_out": "The energies have no zero-point or thermal part, and no spin–orbit coupling. The cell is neutral, and the surface has no defects but those named."}, "known_errors": ["Against 87 measured barriers on flat faces, mostly of metals, r²SCAN+rVV10's median error is 26% (0.08 eV), more often too high than too low, which misses our mark of 20%. Between cases that share an adatom or a substrate and differ by over 0.1 eV, it has the right order in 169 of 186 pairs, with a mean error of 47% of the mean difference. The measurements have errors too, and those of different laboratories sometimes differ severalfold. Only 9 of them aren't on metals (Ge(001), Si(001), TiO2(110), graphene), and there the median error is 31% (0.09 eV), or 26% in PBEsol.", "Against 26 measured adsorption energies of metal atoms, nearly all on metals, r²SCAN+rVV10's median error is 26% (0.53 eV; always guessing the measured median gives 15%), and it binds too strongly in 21. That misses our mark of 10%.", "A harder search from other starts, begun on another potential, was made for 19 random cases of this sort (4 slower ones, on the less symmetric faces above all, had not ended, and may do worse). It changed 1 of 18 barriers by over 0.03 eV (+0.12 eV), and 3 more had a value in only one of the searches. Rearranged structures are only met by chance, and it met one over 0.1 eV below the usual search's lowest in 4 of those cases. In one its lowest site was 0.1 eV (3%) lower.", "Thicker or wider slabs of this sort weren't tried with an adatom."], "meanings": "An adsorption energy is from the clean slab and the free atom, and is negative where the atom binds. A barrier for hopping is the highest saddle on the lowest route that was found from the adatom's lowest site to a copy of it, less that site's energy. A structure counts as rearranged, and not as a site, if an atom of the slab has left its place, or if the adatom lies over 2 Å below where it would touch the slab from above (by covalent radii).", "energies_eV": {"barrier for hopping, in the easiest direction": {"r²SCAN+rVV10": 0.724, "rev-vdW-DF2": 0.762, "RPBE": 0.618}, "adsorption energy": {"r²SCAN+rVV10": -2.89, "rev-vdW-DF2": -3.217, "RPBE": -2.107}}, "agreement_between_methods": ["The barrier for hopping spans 0.144 eV among these 3 methods, or 21% of their mean size.", "The adsorption energy spans 1.110 eV among these 3 methods, or 41% of their mean size.", "They agree on the sign of each energy that more than one of them gives."], "rates_per_second": {"about": "At 25, 100, 250 and 400 °C, for crossing one copy of that saddle from the site that its barrier counts from, by transition-state theory with no tunnelling or recrossing. Every method takes r²SCAN+rVV10's prefactors, which treat the adatom alone, on a held slab, as a quantum harmonic oscillator. The prefactors haven't been checked against measurements, and an error of 0.1 eV in a barrier changes a rate 49-fold at 25 °C and 5.6-fold at 400 °C.", "hopping, in the easiest direction": {"prefactor": "4.4e12, 4.4e12, 4.3e12, 4.3e12 (from vibrations of 4.3, 4.3 and 5.3 THz at the site, and 4.3 and 5.3 THz across the saddle)", "r²SCAN+rVV10": "2.5e0, 7.3e2, 4.6e5, 1.6e7", "rev-vdW-DF2": "5.8e-1, 2.2e2, 2.0e5, 8.5e6", "RPBE": "1.6e2, 2.0e4, 4.8e6, 1.0e8", "fastest_over_slowest": "2.7e2, 88, 24, 12"}}, "routes_in_r²SCAN+rVV10": {"barrier for hopping, in the easiest direction": "Routes of this height span the whole plane. On the corrected potential one of them has 1 move, of 3.0 Å, and advances by (0.0, 3.0) Å."}, "sites_and_saddles_in_r²SCAN+rVV10": {"lowest site": {"nearest_neighbours_A": "3 O at 2.10, 3 Ti at 2.59", "height_over_the_clean_slab's_outermost_atom_A": 1.04, "most_displaced_atom_of_the_slab": "O, by 0.17 Å", "adatom's_Bader_charge_e": 0.64, "adatom's_Hirshfeld_moment_muB": 1.98, "cell's_moment_muB": 2.06, "change_in_the_work_function_eV": -1.0, "atoms_around_the_adatom_A": "Ru 0.00 0.00 0.00; O 0.94 1.62 -0.95; O 0.94 -1.62 -0.95; O -1.87 0.00 -0.95; Ti -0.85 -1.47 -1.95; Ti -0.85 1.47 -1.95; Ti 1.70 0.00 -1.95; N 0.00 0.00 -3.19; O -1.72 -2.98 -1.03; O -1.72 2.98 -1.03; O 3.45 0.00 -1.03; Ti 1.76 3.04 -1.98; Ti -3.51 0.00 -1.98; Ti 1.76 -3.04 -1.98"}, "saddle of the hop": {"energy_over_the_lowest_site_eV": 0.724, "nearest_neighbours_A": "2 O at 2.10, 1 Ti at 2.32", "height_over_the_clean_slab's_outermost_atom_A": 1.36, "most_displaced_atom_of_the_slab": "O, by 0.18 Å", "adatom's_Bader_charge_e": 0.66, "adatom's_Hirshfeld_moment_muB": 2.06, "cell's_moment_muB": 1.97, "change_in_the_work_function_eV": -1.07, "adatom's_rough_share_of_the_motion_along_the_path": 0.93, "atoms_around_the_adatom_A": "Ru 0.00 0.00 0.00; O -1.28 1.08 -1.27; O 1.58 -0.57 -1.27; Ti -0.28 -0.49 -2.25; O -1.18 -2.05 -1.31; O 1.42 2.46 -1.34; Ti 2.31 0.99 -2.32; Ti -0.30 2.50 -2.32; N 0.56 0.97 -3.51; Ti -2.91 0.99 -2.30; Ti 2.32 -2.02 -2.30; O -3.74 -0.52 -1.36; O 1.42 -3.50 -1.36; N -2.02 -0.52 -3.52; N 0.56 -2.01 -3.52; Ti -2.87 -2.00 -2.29; Ti -0.30 -3.49 -2.29"}, "other site 1": {"energy_over_the_lowest_site_eV": 0.625, "nearest_neighbours_A": "3 O at 2.21, 1 Ti at 2.25", "height_over_the_clean_slab's_outermost_atom_A": 1.32, "most_displaced_atom_of_the_slab": "O, by 0.14 Å", "adatom's_Bader_charge_e": 0.7, "adatom's_Hirshfeld_moment_muB": 2.02, "cell's_moment_muB": 1.89, "change_in_the_work_function_eV": -1.06, "atoms_around_the_adatom_A": "Ru 0.00 0.00 0.00; O 1.83 0.00 -1.23; O -0.92 -1.59 -1.23; O -0.92 1.59 -1.23; Ti 0.00 0.00 -2.25; O 1.71 -2.97 -1.31; O -3.43 0.00 -1.31; O 1.71 2.97 -1.31; Ti 2.60 -1.49 -2.26; Ti 2.60 1.49 -2.26; Ti -0.01 -3.00 -2.26; Ti -2.59 -1.51 -2.26; Ti -0.01 3.00 -2.26; Ti -2.59 1.51 -2.26; N 0.86 -1.49 -3.48; N 0.86 1.49 -3.48; N -1.72 0.00 -3.48"}}, "clean_surface": {"work_function_eV": {"r²SCAN+rVV10": 5.64, "rev-vdW-DF2": 5.91, "RPBE": 5.61}, "top_layer's_d_band_centre_from_the_Fermi_level_eV": {"r²SCAN+rVV10": {"Ti": 0.68}}}, "free_atom": {"moment_muB": {"r²SCAN+rVV10": 4.0, "rev-vdW-DF2": 4.0, "RPBE": 4.0}}, "run_times": ["r²SCAN+rVV10 relaxation of a clean slab (108 atoms): 578 s on 16 vCPUs (AMD EPYC).", "search for sites and paths on the learned potential PET-MAD-S v1.6.0 (109 atoms): 121 s on 8 vCPUs (AMD EPYC).", "r²SCAN+rVV10 single points that steer the search in the DFT code, 4 runs (109 atoms): 108 to 386 s each on 16 vCPUs (AMD EPYC).", "search for sites and paths on the learned potential PET-MAD-S v1.6.0, corrected to the DFT points so far (109 atoms): 174 s on 8 vCPUs (Intel Xeon).", "r²SCAN+rVV10 points that settle a minimum, and its search for lower states, in the DFT code, 2 runs (109 atoms): 605 to 889 s each on 16 vCPUs (AMD EPYC).", "r²SCAN+rVV10 points that settle a saddle, and its search for lower states, in the DFT code (109 atoms): 681 s on 16 vCPUs (AMD EPYC).", "search for sites and paths on the learned potential PET-OMat-S v1.0.0, corrected to the DFT points so far (109 atoms): 801 s on 8 vCPUs (AMD EPYC).", "r²SCAN+rVV10 single point of a clean slab, with the search for lower states, in the DFT code (108 atoms): 621 s on 16 vCPUs (AMD EPYC).", "r²SCAN+rVV10 states of a free atom in the DFT code (1 atoms): 60 s on 8 vCPUs (AMD EPYC).", "r²SCAN+rVV10 single points for the adatom's vibrations in the DFT code, 2 runs (109 atoms): 595 to 697 s each on 16 vCPUs (AMD EPYC).", "rev-vdW-DF2 relaxation of a clean slab, 2 runs (108 atoms): 31 to 286 s each on 16 vCPUs (AMD EPYC).", "rev-vdW-DF2 single point of a clean slab, with the search for lower states, in the DFT code (108 atoms): 261 s on 16 vCPUs (AMD EPYC).", "rev-vdW-DF2 states of a free atom in the DFT code (1 atoms): 30 s on 8 vCPUs (AMD EPYC).", "rev-vdW-DF2 points that settle a minimum, and its search for lower states, in the DFT code (109 atoms): 282 s on 16 vCPUs (AMD EPYC).", "rev-vdW-DF2 points that settle a saddle, and its search for lower states, in the DFT code (109 atoms): 387 s on 16 vCPUs (AMD EPYC).", "RPBE relaxation of a clean slab, 2 runs (108 atoms): 24 to 261 s each on 16 vCPUs (AMD EPYC).", "RPBE single point of a clean slab, with the search for lower states, in the DFT code (108 atoms): 226 s on 16 vCPUs (AMD EPYC).", "RPBE states of a free atom in the DFT code (1 atoms): 18 s on 8 vCPUs (AMD EPYC).", "RPBE points that settle a minimum, and its search for lower states, in the DFT code (109 atoms): 280 s on 16 vCPUs (AMD EPYC).", "RPBE points that settle a saddle, and its search for lower states, in the DFT code (109 atoms): 414 s on 16 vCPUs (AMD EPYC)."]}